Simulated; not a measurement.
{"formula": "YNi2Al5", "space_group": "I4/mmm", "property": "Bader charges", "method": {"name": "r²SCAN, with Bader's analysis of the density", "program": "our DFT code", "known_error": "In our tests on over 100 crystals, our DFT code's and VASP's mean charges of an element differed by 0.01 e in the median, and by about 0.3 e at most, in perchlorates, where our DFT code's match a calculation with all the electrons."}, "notes": ["Sites are numbered by element in the order of the structure's list, and are given only where an element's atoms differ by 0.05 e or more.", "A Bader charge is not an oxidation state: in a salt it's usually smaller, and in an alloy it also counts how the atoms share the space.", "Our own script averages the atoms' charges, and gives any maximum of the density on a bond between two like atoms of a non-metal or metalloid to those atoms.", "Electrons between the atoms, as in an electride, count as an atom's unless the density has a maximum there."], "caution": "The crystal's structure or ground state is in some doubt; see the notes after the results.", "values": {"mean_charges_e": {"Y": 1.28, "Ni": -2.32, "Al": 0.67}, "charges_of_unlike_sites_e": {"Al1": -0.53, "Al2": 0.97}, "mean_basin_volumes_Å3": {"Y": 15.4, "Ni": 21.1, "Al": 13.3}}, "structure": {"cell": {"a": 4.09, "c": 14.851}, "sites": [["Y", "2a", 0, 0, 0], ["Ni", "4e", 0, 0, 0.2376], ["Al", "2b", 0, 0, 0.5], ["Al", "8g", 0, 0.5, 0.1529]], "relaxed_in": "r²SCAN", "starting_structure": "a calculated one from the Alexandria database"}, "ground_state": {"method": "r²SCAN", "program": "our DFT code", "energy_above_hull_meV_per_atom": 83, "magnetic_order": "none"}, "notes_on_the_results": {"notes": ["The remaining notes are on the crystal's structure and ground state.", "Another structure of this formula, one built by analogy with a form of CeNi₂Al₅, in space group Immm, lies 72 meV per atom below the crystal."]}, "run_times": {"this_property": ["Our DFT code, r²SCAN single point with Bader charges (8 atoms, 800 k-points): 32 s on 4 vCPUs (Intel Xeon)."]}}